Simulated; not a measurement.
{"formula": "CuNiSbS3", "space_group": "P2_12_12_1", "property": "point defect", "of": {"defect": "Cu vacancy"}, "method": {"name": "r²SCAN supercell at one k-point, searched from several starting structures in PBEsol, corrected for its size, and set against HSE06's band edges", "program": "VASP 6.6.1, with our DFT code for the band edges and the permittivity, and pydefect 0.10.1 for the correction", "known_error": "This sort of defect wasn't checked systematically, but donors' levels deeper than 0.1 eV were 0.4 eV from measured ones on average, and anion vacancies' 0.6 eV; formation energies were 0.5 eV off for Schottky and Frenkel pairs, nearly all in halides, and a like calculation of neutral oxygen vacancies was 0.8 eV off."}, "notes": ["This method can miss carriers that trap themselves on low-spin Co in its oxides, so it may miss one on Ni here, and a shallow level may in truth be deep.", "The remaining notes are on the crystal's structure and ground state.", "r²SCAN puts Cu's and Ag's filled d levels too high, so such a compound's gap is typically 0.6 to 1.1 eV too narrow, and can close."], "caution": "Some of these results are doubtful; see the notes after them.", "values": {"host_band_gap_eV": 1.42, "stable_charges": [0, -1], "transition_levels": [{"charges": "0/-1", "above_valence_band_eV": 0.02, "below_conduction_band_eV": 1.4, "kind": "shallow acceptor"}], "formation_energy_with_fermi_level_at_valence_band_top_eV": {"0": 1.19, "-1": 1.21}, "formation_energy_with_fermi_level_in_mid_gap_eV": 0.49, "growth_for_these_energies": {"favours_the_defect": "most", "chemical_potentials_from_elements_at_0_K_eV": {"Cu": -0.38}, "in_equilibrium_with": ["solid Ni₃S₄ from the Materials Project", "solid Sb₂S₃ from the Materials Project", "solid Cu₉Sb₄S₁₂ (structure by analogy)"]}, "opposite_growth": {"chemical_potentials_from_elements_at_0_K_eV": {"Cu": -0.23}, "in_equilibrium_with": ["solid Cu₉Sb₄S₁₂ (structure by analogy)", "solid NiSbS from the Materials Project", "solid NiS"], "adds_to_formation_energy_eV": 0.15}}, "structure": {"cell": {"a": 4.907, "b": 7.44, "c": 12.326}, "sites": [["Cu", "4a", 0.0201, 0.1209, 0.4366], ["Ni", "4a", 0.0081, 0.6291, 0.7488], ["Sb", "4a", 0.0458, 0.1275, 0.1331], ["S", "4a", 0.2146, 0.1253, 0.9094], ["S", "4a", 0.223, 0.6296, 0.9075], ["S", "4a", 0.2191, 0.3768, 0.7045]], "relaxed_in": "r²SCAN", "starting_structure": "a calculated one from the Materials Project"}, "ground_state": {"method": "r²SCAN", "program": "our DFT code", "energy_above_hull_meV_per_atom": 0, "magnetic_order": "none"}, "notes_on_the_results": {"notes": ["Charges from +1 to −1 were calculated, in a supercell of 96 atoms whose images lie 12.3 Å apart. There, at one mean-value k-point, away from Γ, VASP relaxed six defect structures with PBEsol, and then, with r²SCAN, the best at each charge that the defect held. A relaxation stops, often at its first step in the second functional, once it is predicted to gain under 4 meV more in the first or 8 meV in the second, and that gain is counted. One that runs out of steps may have up to 50 meV left. The size correction (after Kumagai and Oba) uses a static permittivity of 22 to 29 by axis, from our DFT code's perturbation theory with r²SCAN. That functional gives this crystal a direct gap of only 0.50 eV, so the permittivity is a rough one, from a coarse k-mesh that avoids the points of high symmetry.", "Aligned by the mean electrostatic potential, HSE06's valence-band top lies 0.59 eV below r²SCAN's, and its conduction-band bottom 0.35 eV above r²SCAN's, whose gap is 0.48 eV with the supercell's settings. These values leave out spin–orbit coupling, which narrows the ground state's gap by 0.02 eV. Unless it is said below, a deep level stays put while those edges move, so its depth changes by that edge's shift.", "The level (0/−1) is shallow: no deeper state of its hole was found by a search that began in PBEsol, and a hydrogen-like model with a calculated band mass of 0.91 free-electron masses binds it by roughly 0.02 eV.", "At a charge of −1, its 4 nearest S (at first 2.27 Å away) move about 0.05 Å inwards.", "With the Fermi level less than 0.22 eV below the conduction-band bottom its energy is below zero, so it would form until it had pushed the Fermi level back."]}, "run_times": {"this_property": ["Our DFT code, r²SCAN single point (24 atoms, 24 k-points): 29 s on 4 vCPUs (AMD EPYC).", "Our DFT code, HSE06 single point with band energies (24 atoms, 54 k-points, bands at 5 k-points): 7.3 min on 32 vCPUs (AMD EPYC).", "Our DFT code, r²SCAN single point with band energies (24 atoms, 48 k-points, bands at 4 k-points): 46 s on 4 vCPUs (AMD EPYC).", "Our DFT code, r²SCAN DFPT permittivity and Born charges with their ground state (24 atoms, 30 k-points): 20 min on 16 vCPUs (AMD EPYC).", "Our DFT code, r²SCAN DFPT Γ-point phonons with their ground state (24 atoms, 30 k-points): 3.2 h on 16 vCPUs (AMD EPYC).", "pydefect, finite-size charge corrections, 5 runs: 3 to 4 s each on 4 vCPUs (AMD EPYC), summing to 16 s.", "Its runs, timed or not, include those on the perfect crystal, and any on an element, but not those behind its hull of competing phases."]}}